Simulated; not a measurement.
{"formula": "NiSi(BO3)2", "space_group": "R-3", "property": "magnetic ground state among collinear orders", "method": {"name": "r²SCAN+U (U = 2.4 eV on Ni)", "program": "dft", "known_error": "On oxides and halides with a U in our tests, it told rightly whether a magnet has a net moment or is an antiferromagnet in 158 of 184, missed measured ordered moments by 0.3 μB on average, and gave an order to 10 of 11 that really have none. Its competing phases and elements may have used one too. Put on one zero, their energies agreed within 0.13 meV per atom in nine of ten, but about one magnetic run in fifty ended in another state."}, "notes": ["The moments are spins alone, and a site's is that within a sphere whose radius is about 0.4 of its atom's shortest bond.", "In our tests on oxides of divalent Mn or Ni, the gap in r²SCAN with a U was mostly too narrow, by up to 1.8 eV."], "caution": "Some of these results are doubtful; see the notes after them.", "structure": {"cell": {"a": 4.482, "c": 13.926}, "sites": [["Ni", "3a", 0, 0, 0], ["Si", "3b", 0, 0, 0.5], ["B", "6c", 0, 0, 0.2403], ["O", "18f", 0.0107, 0.3787, 0.9086]], "relaxed_in": "r²SCAN+U (U = 2.4 eV on Ni)", "starting_structure": "a calculated one from the Alexandria database"}, "values": {"magnetic_order": "ferromagnetic", "kind_of_order_is_decided_in_this_method": false, "net_moment_μB_per_formula_unit": 2.0, "magnetisation_T": 0.29, "site_moments_μB": {"Ni": 1.74}, "list_of_orders": [{"order": "parallel spins", "energy_meV_per_magnetic_atom": 0}, {"order": "spins opposed in 2/3 of the Ni–Ni pairs at 4.48 Å and 1/3 at 5.31 Å", "energy_meV_per_magnetic_atom": 0.2}, {"order": "spins opposed in none of the Ni–Ni pairs at 4.48 Å and all at 5.31 Å", "energy_meV_per_magnetic_atom": 0.2}, {"order": "spins opposed in 2/3 of the Ni–Ni pairs at 4.48 Å and 2/3 at 5.31 Å", "energy_meV_per_magnetic_atom": 0.4}]}, "ground_state": {"method": "r²SCAN+U", "program": "dft", "energy_above_hull_meV_per_atom": 47}, "notes_on_the_results": {"notes": ["By their coarse meshes of k-points, the list's energies can be several meV off.", "The lowest orders that were compared lie within 1 meV per magnetic atom of each other, so in this method the crystal would order only below about 10 K, if at all, unless other pairs of spins couple more strongly.", "The magnetic order is undecided, since the lowest states are too close to rank with confidence. One of them has opposed spins and no net moment, and the values are for another.", "This is the lowest state found from five collinear starts. The list's distances and energies, per Ni, are from rougher runs with fewer k-points, on the structure relaxed from parallel spins. With the full k-points, and relaxed only where that promised a gain, the best other state lies 0.2 meV per Ni higher. The gap depends on the order: in r²SCAN+U and on the same k-points, another state, with opposed spins and no net moment, has a gap that is 0.08 eV wider. The list leaves out the state without moments, which lies at +2883."]}}